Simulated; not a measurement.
{"material": "amorphous SiO₂/largely crystalline HfO₂ with an oxide layer of 75% Al and 25% Nb", "family": "dipole layers between amorphous silica and largely crystalline hafnia", "design": {"dopant": "Nb", "codopant": "Al", "share": 75}, "added_cations_1e14_per_cm2": {"Al": 5.44, "Nb": 1.81}, "method": "Learned potentials made this structure. NEP89 quenched the two films, and PET-MAD relaxed them, and then, with every mass set to 25 u, melted the middle of the stack at 5000 K, held it at 3200 K for 4.5 ps, cooled it to 1400 K in 9 ps and then to 100 K, and relaxed it. r²SCAN at 500 eV (PAW, Γ point, dipole correction) then relaxed it for up to 12 steps, towards 0.12 eV/Å. Atoms tagged 0 stayed where the potentials put them, and those tagged 2 moved as one body. The undoped stacks' and crystalline oxides' values were calculated beforehand in the DFT code, with the same PAW files. A threshold shift is the vacuum step of a blank, which is the same stack with a layer of HfO₂, less this stack's.", "check_against_measurements": "This method missed its check: for six elements, differences between mean shifts were 0.32 V off, where 0.25 was allowed and predicting no change gives 0.44. That supports a large change's direction, and not its size. The other quantities are unchecked. Measured with Al alone, in other stacks: +40 mV for each 10¹⁴/cm² (Suarez-Segovia et al., IEEE Electron Device Letters), and +0.12 V for 0.56 nm of its oxide (Zheng et al., IEEE Transactions on Electron Devices, 2022). No measured shift was compared for Nb.", "limits": "There is no silicon channel, gate metal or fixed charge, and the layer was put at the interface by hand. The potentials have no explicit long-range electrostatics. PET-MAD's energies favour large dipoles more than r²SCAN's do, so it probably exaggerates differences between layers. The slab's free faces can set its gap. The melt's height is fixed by an assumed volume for each oxide, which the added thickness mostly repeats.", "note": "This is one small glass. Its step scatters from glass to glass by 0.6 to 1.2 V, depending on the layer, so only the mean of many is a prediction. A state's shares are as the DFT code divides it among the atoms, and another division would give other shares.", "zero_of_the_shifts": "The blank only adds HfO₂ to HfO₂, which should shift nothing, yet its vacuum step lies 0.26 ± 0.05 V from that of the stack with no layer, for an unknown cause. So the zero of these shifts is unsure by about that much, and those from the blank were mostly more negative than the measured ones.", "threshold_shift_of_all_cells_V": {"mean": 0.291, "standard_error": 0.074, "cells": 128, "mean_from_the_stack_with_no_layer": 0.556}, "r2SCAN": {"vacuum_step_hafnia_less_silica_eV": -1.942, "slab_gap_eV": 3.852, "highest_filled_state_shares": {"O": 0.96, "Si": 0.03, "Hf": 0.0, "Al": 0.01, "Nb": 0.0}, "lowest_empty_state_shares": {"O": 0.32, "Si": 0.01, "Hf": 0.04, "Al": 0.01, "Nb": 0.62}, "threshold_shift_V": 0.265, "largest_force_left_eV_per_angstrom": 0.076, "dopants": {"Al": {"effective_coordination_number": 4.05, "oxygen_bond_angstrom": 1.782, "share_of_its_oxygens_on_Si": 0.4, "share_of_its_oxygens_on_Hf": 0.55}, "Nb": {"effective_coordination_number": 4.47, "oxygen_bond_angstrom": 1.893, "share_of_its_oxygens_on_Si": 0.33, "share_of_its_oxygens_on_Hf": 0.44}}, "Si_O_Si_bridges": 41, "oxygens_on_one_Si": 14, "O_O_bonds": 0}, "structure_from_the_learned_potentials": {"cell_angstrom": [10.5, 10.5, 29.0], "elements": "O O O O Si O O Si Si Si O O Si O O O O Si Si O O O O O Si Si O Si O O O O O Si Si Si O Si Si Si Si O O O O O O Si O O O O O O O O O O Si Si Si O O Si O O Si O O O Si O O O Hf O O Hf O O O Hf O O Hf O Hf Hf O O O O Hf Hf Hf O O O Hf Hf O O O O O O O Hf Hf Hf Hf O O Hf Hf O O O O Hf O O Hf Hf O Hf O Hf O O O Hf O O O O O O Hf O O O O O Al O Nb O O Al O O O Al O O O O Al Nb Al Al O O O O", "tags": "0100101111100111011011101001101010000000011100100110101000010000011011102121121212222122211211122112222222111111122211111211211212121212222212111111111111111111111111", "positions_angstrom": [[6.782, 2.084, 7.543], [6.75, 7.716, 10.152], [2.41, 1.189, 8.34], [6.141, 0.869, 5.304], [10.243, 6.855, 11.817], [6.708, 7.78, 6.572], [5.504, 6.886, 12.288], [8.674, 1.823, 13.055], [9.897, 5.013, 9.743], [6.262, 0.781, 11.631], [6.884, 5.484, 14.415], [4.824, 8.987, 5.424], [7.979, 6.825, 6.99], [1.537, 2.307, 10.637], [4.376, 8.55, 10.374], [0.412, 5.816, 10.758], [10.348, 5.186, 8.225], [3.122, 9.576, 10.625], [8.24, 7.241, 9.866], [9.706, 1.882, 7.946], [2.668, 9.277, 12.126], [6.273, 9.812, 12.429], [8.411, 5.631, 10.008], [5.014, 4.557, 7.74], [2.86, 1.945, 9.752], [10.426, 5.354, 6.61], [1.465, 5.712, 6.158], [10.443, 2.281, 10.878], [2.067, 9.229, 9.449], [2.702, 5.34, 8.436], [9.782, 3.476, 10.054], [10.083, 3.88, 6.053], [9.973, 2.57, 12.419], [9.359, 0.531, 8.78], [7.016, 2.098, 5.93], [4.957, 0.007, 6.032], [5.346, 5.989, 5.482], [6.513, 0.741, 8.4], [1.21, 9.049, 8.064], [5.143, 7.518, 6.092], [9.977, 2.309, 6.399], [7.726, 1.451, 11.826], [6.947, 10.29, 15.034], [0.665, 7.563, 12.89], [9.336, 6.486, 6.114], [7.905, 10.429, 8.419], [3.532, 0.656, 10.505], [2.366, 6.455, 7.309], [0.948, 1.643, 6.064], [5.279, 1.718, 12.485], [6.108, 0.836, 9.991], [7.331, 5.355, 7.179], [7.684, 8.037, 13.933], [8.602, 1.874, 5.59], [3.762, 3.334, 9.642], [1.222, 7.476, 7.854], [6.362, 3.542, 5.53], [3.753, 7.246, 6.955], [2.174, 0.802, 6.744], [5.315, 7.316, 10.738], [5.979, 4.816, 6.46], [10.334, 9.829, 8.339], [5.356, 10.391, 7.629], [4.13, 4.898, 9.057], [1.809, 9.721, 6.716], [4.783, 5.927, 10.062], [4.116, 2.332, 16.688], [3.577, 0.885, 5.924], [9.782, 0.907, 10.297], [9.278, 0.576, 13.828], [6.456, 9.202, 13.959], [8.545, 7.534, 8.31], [7.62, 5.636, 21.87], [3.776, 9.192, 17.544], [2.368, 6.756, 22.167], [2.556, 9.55, 19.844], [9.115, 4.205, 19.13], [9.37, 1.504, 22.168], [9.193, 9.448, 19.12], [7.617, 8.163, 21.678], [5.103, 2.33, 15.451], [4.118, 4.172, 23.267], [4.11, 2.915, 21.684], [5.868, 8.128, 23.63], [2.367, 1.507, 22.168], [5.862, 7.053, 20.08], [5.87, 6.754, 22.162], [4.117, 9.421, 23.265], [2.37, 5.322, 23.696], [1.115, 9.3, 17.846], [2.483, 4.254, 19.658], [0.615, 8.162, 21.68], [7.621, 7.991, 19.552], [2.374, 0.342, 18.217], [4.122, 3.085, 19.578], [5.871, 5.32, 23.69], [0.616, 2.913, 21.686], [4.634, 1.391, 18.027], [3.759, 7.845, 16.035], [5.869, 1.504, 22.166], [9.369, 2.877, 23.638], [2.366, 8.129, 23.636], [5.868, 0.068, 23.693], [2.369, 0.07, 23.694], [4.118, 0.39, 21.874], [7.618, 2.912, 21.682], [2.214, 7.017, 19.91], [9.394, 5.446, 17.526], [7.643, 2.909, 19.523], [0.56, 2.952, 19.423], [4.128, 8.254, 19.475], [3.254, 6.82, 13.898], [7.638, 1.111, 18.449], [0.618, 9.418, 23.265], [7.619, 9.417, 23.263], [9.369, 0.067, 23.695], [5.847, 4.232, 19.483], [4.121, 6.606, 18.184], [5.978, 9.375, 19.167], [0.54, 8.261, 16.276], [9.357, 7.078, 20.118], [7.619, 0.388, 21.876], [2.141, 5.764, 18.288], [5.822, 5.332, 17.733], [9.367, 8.126, 23.633], [0.477, 8.381, 19.598], [0.43, 1.263, 18.269], [7.62, 4.17, 23.263], [5.821, 1.714, 20.117], [9.367, 5.32, 23.692], [2.11, 6.752, 16.474], [0.619, 4.169, 23.269], [2.437, 1.748, 19.825], [5.867, 2.88, 23.634], [0.275, 6.934, 18.085], [0.619, 0.386, 21.875], [0.62, 5.634, 21.876], [2.367, 2.879, 23.64], [9.37, 6.753, 22.163], [4.11, 8.164, 21.68], [9.376, 1.928, 20.132], [4.117, 5.638, 21.875], [5.156, 8.446, 14.597], [7.106, 3.808, 17.229], [2.2, 8.203, 13.36], [9.055, 4.622, 15.702], [8.455, 6.371, 14.372], [4.792, 4.238, 13.507], [7.546, 6.513, 18.004], [8.602, 0.22, 15.349], [7.577, 2.709, 14.102], [2.043, 8.841, 15.038], [9.532, 9.738, 16.464], [8.07, 3.145, 15.85], [4.115, 3.806, 17.492], [9.303, 7.875, 10.93], [9.245, 5.918, 12.766], [4.987, 6.132, 15.906], [9.317, 0.436, 17.915], [4.964, 6.0, 13.88], [5.65, 2.698, 13.834], [6.03, 0.554, 18.783], [0.695, 4.36, 17.841], [2.668, 1.654, 16.624], [9.518, 7.009, 15.856], [8.816, 1.658, 16.372]]}, "structure_after_r2SCAN": {"cell_angstrom": [10.5, 10.5, 29.0], "elements": "O O O O Si O O Si Si Si O O Si O O O O Si Si O O O O O Si Si O Si O O O O O Si Si Si O Si Si Si Si O O O O O O Si O O O O O O O O O O Si Si Si O O Si O O Si O O O Si O O O Hf O O Hf O O O Hf O O Hf O Hf Hf O O O O Hf Hf Hf O O O Hf Hf O O O O O O O Hf Hf Hf Hf O O Hf Hf O O O O Hf O O Hf Hf O Hf O Hf O O O Hf O O O O O O Hf O O O O O Al O Nb O O Al O O O Al O O O O Al Nb Al Al O O O O", "tags": "0100101111100111011011101001101010000000011100100110101000010000011011102121121212222122211211122112222222111111122211111211211212121212222212111111111111111111111111", "positions_angstrom": [[6.782, 2.084, 7.543], [6.714, 7.753, 10.12], [2.41, 1.189, 8.34], [6.141, 0.869, 5.304], [10.155, 6.906, 11.795], [6.708, 7.78, 6.572], [5.433, 7.023, 12.266], [8.584, 2.033, 12.975], [9.851, 5.036, 9.731], [6.192, 0.976, 11.582], [6.752, 5.67, 14.446], [4.824, 8.987, 5.424], [7.979, 6.825, 6.99], [1.5, 2.352, 10.597], [4.354, 8.614, 10.343], [0.344, 5.838, 10.777], [10.348, 5.186, 8.225], [3.102, 9.63, 10.593], [8.2, 7.269, 9.847], [9.706, 1.882, 7.946], [2.587, 9.354, 12.07], [6.203, 10.02, 12.381], [8.368, 5.66, 10.001], [5.014, 4.557, 7.74], [2.837, 1.976, 9.737], [10.426, 5.354, 6.61], [1.465, 5.712, 6.158], [10.408, 2.321, 10.846], [2.061, 9.255, 9.43], [2.702, 5.34, 8.436], [9.716, 3.495, 10.018], [10.083, 3.88, 6.053], [9.952, 2.677, 12.38], [9.359, 0.531, 8.78], [7.016, 2.098, 5.93], [4.957, 0.007, 6.032], [5.346, 5.989, 5.482], [6.513, 0.741, 8.4], [1.21, 9.049, 8.064], [5.143, 7.518, 6.092], [9.977, 2.309, 6.399], [7.636, 1.706, 11.735], [6.769, 10.516, 15.003], [0.544, 7.638, 12.884], [9.336, 6.486, 6.114], [7.905, 10.429, 8.419], [3.518, 0.706, 10.506], [2.366, 6.455, 7.309], [0.948, 1.643, 6.064], [5.203, 1.919, 12.427], [6.064, 0.921, 9.954], [7.331, 5.355, 7.179], [7.529, 8.239, 13.887], [8.602, 1.874, 5.59], [3.751, 3.352, 9.646], [1.222, 7.476, 7.854], [6.362, 3.542, 5.53], [3.753, 7.246, 6.955], [2.174, 0.802, 6.744], [5.275, 7.368, 10.693], [5.979, 4.816, 6.46], [10.334, 9.829, 8.339], [5.356, 10.391, 7.629], [4.13, 4.898, 9.057], [1.809, 9.721, 6.716], [4.76, 5.962, 10.05], [4.014, 2.67, 16.57], [3.577, 0.885, 5.924], [9.754, 0.927, 10.306], [9.088, 0.739, 13.742], [6.33, 9.42, 13.907], [8.545, 7.534, 8.31], [7.442, 6.088, 21.729], [3.615, 9.547, 17.41], [2.191, 7.207, 22.026], [2.414, 9.996, 19.705], [8.994, 4.635, 19.098], [9.193, 1.955, 22.027], [9.031, 9.87, 19.007], [7.44, 8.614, 21.537], [5.098, 2.625, 15.408], [3.941, 4.623, 23.126], [3.932, 3.366, 21.543], [5.691, 8.579, 23.489], [2.19, 1.958, 22.027], [5.701, 7.453, 19.925], [5.693, 7.205, 22.021], [3.94, 9.872, 23.124], [2.194, 5.773, 23.556], [0.972, 9.662, 17.705], [2.339, 4.668, 19.53], [0.438, 8.613, 21.54], [7.452, 8.414, 19.413], [2.201, 0.735, 18.059], [3.953, 3.472, 19.439], [5.694, 5.771, 23.55], [0.439, 3.364, 21.545], [4.457, 1.736, 17.929], [3.612, 8.153, 15.943], [5.692, 1.956, 22.026], [9.192, 3.328, 23.498], [2.188, 8.58, 23.495], [5.691, 0.52, 23.552], [2.192, 0.522, 23.554], [3.94, 0.841, 21.734], [7.44, 3.363, 21.542], [2.044, 7.455, 19.784], [9.23, 5.798, 17.433], [7.481, 3.338, 19.365], [0.394, 3.347, 19.298], [3.954, 8.672, 19.334], [3.131, 7.001, 13.867], [7.474, 1.511, 18.331], [0.441, 9.869, 23.125], [7.442, 9.868, 23.123], [9.192, 0.518, 23.554], [5.668, 4.64, 19.396], [3.951, 6.984, 18.074], [5.811, 9.787, 19.062], [0.38, 8.595, 16.153], [9.181, 7.511, 19.983], [7.442, 0.839, 21.736], [1.957, 6.165, 18.19], [5.679, 5.747, 17.686], [9.19, 8.577, 23.492], [0.297, 8.794, 19.458], [0.271, 1.65, 18.128], [7.443, 4.622, 23.122], [5.662, 2.136, 19.982], [9.19, 5.771, 23.552], [1.947, 7.086, 16.372], [0.442, 4.62, 23.129], [2.257, 2.166, 19.683], [5.69, 3.331, 23.494], [0.1, 7.312, 17.976], [0.442, 0.837, 21.734], [0.443, 6.086, 21.736], [2.19, 3.33, 23.499], [9.193, 7.204, 22.023], [3.933, 8.616, 21.54], [9.208, 2.33, 19.982], [3.94, 6.09, 21.735], [4.998, 8.694, 14.494], [7.051, 4.188, 17.222], [2.062, 8.338, 13.304], [8.942, 4.91, 15.624], [8.32, 6.576, 14.31], [4.661, 4.441, 13.447], [7.394, 6.917, 17.878], [8.409, 0.499, 15.276], [7.494, 2.958, 14.007], [1.908, 9.114, 14.915], [9.356, 10.048, 16.389], [7.913, 3.467, 15.764], [4.014, 4.146, 17.363], [9.262, 7.935, 10.886], [9.09, 6.031, 12.723], [4.859, 6.443, 15.856], [9.151, 0.829, 17.794], [4.839, 6.195, 13.854], [5.57, 2.932, 13.747], [5.875, 0.957, 18.675], [0.527, 4.738, 17.728], [2.561, 2.013, 16.449], [9.395, 7.298, 15.742], [8.662, 1.967, 16.253]]}, "run_times": ["melt and quench of 2 cells with the learned potential PET-MAD, 64 runs (166 atoms): 2,433 to 7,485 s each on 4 vCPUs (AMD EPYC, Intel Xeon).", "r²SCAN relaxation, 128 runs (166 atoms): 93 to 1,123 s each on 16 vCPUs (AMD EPYC, Intel Xeon).", "HSE06 single point, 4 runs (166 atoms): 483 to 681 s each on 16 vCPUs (AMD EPYC)."]}